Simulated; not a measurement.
{"formula": "SrLa2O4", "space_group": "Fd-3m", "property": "point defect", "of": {"defect": "Zr on La's site"}, "method": {"name": "r²SCAN supercell at one k-point, searched from several starting structures in PBEsol, relaxed in VASP, given its energies by single points in our DFT code, corrected for its size, and set against HSE06's band edges", "program": "VASP 6.6.1 for the supercells' structures, with our DFT code for their energies, our DFT code for the band edges and the permittivity, and pydefect 0.10.1 for the correction", "known_error": "Twenty donors' levels were 0.15 eV from measured ones on average, but the seven deeper than 0.1 eV were 0.4 off and the worst 1.4; formation energies were 0.5 eV off for Schottky and Frenkel pairs, nearly all in halides, and a like calculation of neutral oxygen vacancies was 0.8 eV off. All those tests but the oxygen vacancies' had VASP's energies for the supercells, and not our DFT code's. The cells weren't relaxed again in our DFT code, which would usually change the energies only slightly."}, "notes": ["Charges from +1 to −1 were calculated, in a supercell of 56 atoms whose images lie 10.3 Å apart. There, at one mean-value k-point, away from Γ, VASP relaxed nine defect structures with PBEsol, and then, with r²SCAN, the best at each charge that the defect held. A relaxation stops, often at its first step in the second functional, once it is predicted to gain under 4 meV more in the first or 8 meV in the second, and that gain is counted. One that runs out of steps may have up to 50 meV left. The size correction (after Kumagai and Oba) uses a static permittivity of 16.8.", "The remaining notes are on the crystal's structure and ground state.", "The gap in r²SCAN is typically 20 to 30% too narrow, by our tests."], "caution": "Some of these results are doubtful; see the notes after them.", "structure": {"origin_choice": 2, "cell": {"a": 10.321}, "sites": [["Sr", "8a", 0.125, 0.125, 0.125], ["La", "16d", 0.5, 0.5, 0.5], ["O", "32e", 0.264, 0.264, 0.264]], "relaxed_in": "r²SCAN", "starting_structure": "a calculated one from the Materials Project"}, "values": {"host_band_gap_eV": 5.14, "stable_charges": [1, 0], "further_charges_may_be_stable": true, "transition_levels": [{"charges": "+1/0", "above_valence_band_eV": null, "below_conduction_band_eV": null}], "formation_energy_with_fermi_level_at_valence_band_top_eV": {"+1": -3.88, "0": null}, "formation_energy_with_fermi_level_in_mid_gap_eV": -1.31, "growth_for_these_energies": {"favours_the_defect": "most", "chemical_potentials_from_elements_at_0_K_eV": {"Zr": -0.11, "La": -0.28}, "in_equilibrium_with": ["the phases into which the crystal would decompose, in its place", "elemental Sr", "solid La₂O₃ from the Materials Project", "solid SrO from the Materials Project", "solid SrZrO₃ from the Materials Project"]}, "unpaired_electrons": {"+1": 0, "0": 1}}, "ground_state": {"method": "r²SCAN", "program": "our DFT code", "energy_above_hull_meV_per_atom": 72, "magnetic_order": "none"}, "notes_on_the_results": {"notes": ["Aligned by the mean electrostatic potential, HSE06's valence-band top lies 0.67 eV below r²SCAN's, and its conduction-band bottom 0.19 eV above r²SCAN's, whose gap is 4.28 eV with the supercell's settings. Unless it is said below, a deep level stays put while those edges move, so its depth changes by that edge's shift.", "The formation energies and levels are from single points in our DFT code with r²SCAN, at the same k-point, on the structures that VASP relaxed: the perfect cell's and the defect's at a charge of +1, and also as the trapped electron distorts it. The elements' energies are our DFT code's too, as the chemical potentials are. The structures, the spins, the orbitals that decide which states count and the relaxation that follows a capture are VASP's. So are r²SCAN's own gap and band edges above.", "It isn't known whether the defect can turn negative.", "At a charge of +1, it has 6 O at 2.16 Å, where La had 6 O at 2.44 Å. At a charge of 0 the defect has the localised electron. 23% of its orbital is on one La, with 22% on another La and 15% in all on two Sr nearby. The first La's 6 bonds to O, of 2.42 to 2.49 Å, lengthen by between 0.00 and 0.07 Å.", "These energies put the crystal 72 meV per atom above its competing phases of other formulas, so it is taken as level with them, which narrows the chemical potentials' range or fixes them.", "The following capture's numbers are only for information, and aren't settled, since the energy of one of its two charges isn't. At a charge of 0 the defect can capture a hole from the valence-band top, which frees 4.66 eV. The atoms then move, by 3.2 amu^½ Å in mass-weighted distance, and give 1.03 eV to phonons, so the emission peaks at 3.64 eV. Of that relaxation, 0.36 eV is the correction for the cell's size, mostly for the ions' polarisation beyond it. The motion and its forces are only those within the cell. By the forces that set off that motion, the phonons' mean energy is 45 meV, and so the Huang–Rhys factor is 23. That makes the band 0.51 eV wide at half its height in the cold, and 0.60 eV at 300 K. The two states' parabolas cross 3.2 eV up, which is the classical barrier to capture without light. Any error in HSE06's gap passes into these energies.", "Where Zr has a partly filled d or f shell, its levels are less sure, since r²SCAN misplaces such a shell. Much of the conduction-band bottom lies on La, whose 4f levels r²SCAN misplaces, so the defect's levels are less sure than usual. At a charge of −1 the extra electrons spread widely from each of the search's usual starting structures that settled in PBEsol, whose conduction band lies too low. So three distorted starting structures were relaxed again at a k-point where that band lies 0.56 eV higher. None gave a settled structure with those electrons localised in the gap. A DX centre isn't ruled out.", "At a charge of 0 the electron settles on La, whose empty 4f levels r²SCAN puts too low, so that charge's energy and levels aren't settled.", "These numbers aren't settled, and are only for information. With the Fermi level at the valence-band top, the formation energy came out at 0.78 eV at a charge of 0. A localised carrier's energy is from an orbital of the distorted cell without it, and moves with its band edge from r²SCAN to HSE06. Counted from the valence-band top, the runs put the level (+1/0) at 4.66 eV.", "O₂ is taken as no richer than at 1000 K and 1 bar, and all else is at 0 K. With the Fermi level less than 3.88 eV above the valence-band top its energy is below zero, so it would form until it had pushed the Fermi level back. No growth is in equilibrium with so unstable a crystal. Its own atoms' chemical potentials are on average 0.07 eV higher than those that are used, and one element's may be many times that, which would shift the formation energies, but not the levels.", "Only the nearest neighbours are listed, so longer bonds may be left out. HSE06 often makes so wide a gap too narrow, by a few tenths of an eV or, in the widest, by over 2 eV, so levels may lie further from one edge or both than is given, and one just inside the true gap may be missed. The edges' error also passes into the formation energies of charged states, and of those with a shallow or localised carrier.", "Since r²SCAN puts La's 4f levels too low, the charge of 0 may not be stable at all.", "The remaining notes are on the crystal's structure and ground state.", "Another structure of this formula, one from the Materials Project in space group Pnma, lies 30 meV per atom below the crystal."]}, "run_times": {"this_property": ["Our DFT code, r²SCAN single point (14 atoms, 4×4×4 k-mesh): 8 s on 4 vCPUs (AMD EPYC).", "Our DFT code, HSE06 single point with band energies (14 atoms, 3×3×3 k-mesh, bands at 2 k-points): 36 s on 16 vCPUs (AMD EPYC).", "Our DFT code, r²SCAN single point with band energies (14 atoms, 4×4×4 k-mesh, bands at 4 k-points): 10 s on 4 vCPUs (AMD EPYC).", "Our DFT code, r²SCAN DFPT Γ-point phonons, permittivity and Born charges with their ground state (14 atoms, 4×4×4 k-mesh, further k-points of its own for the field's response): 31 s on 16 vCPUs (AMD EPYC).", "pydefect, finite-size charge corrections, 15 runs: 2 to 4 s each on 4 vCPUs (AMD EPYC), summing to 45 s.", "Our DFT code, r²SCAN single point, 3 runs (56 atoms, 1 k-point): from 25 s to 28 s (both of those: charged cell) on 4 vCPUs (Intel Xeon), summing to 80 s.", "Our DFT code, r²SCAN single point with band energies (14 atoms, 4×4×4 k-mesh, bands at 14 k-points): 11 s on 4 vCPUs (Intel Xeon).", "Its runs, timed or not, include those on the perfect crystal, and any on an element, but not those behind its hull of competing phases."]}}